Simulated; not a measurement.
{"formula": "Ba3Sr4O7", "space_group": "Immm", "property": "surface energy and band edges", "of": {"face": "(0 1 1)", "termination": "half a plane of Ba, with O at 0.38 Å, Ba at 0.76 Å, O at 1.16 Å and Sr at 1.49 Å beneath it as cut"}, "method": {"name": "r²SCAN on a slab, with HSE06 for the band edges that are marked so", "program": "dft", "known_error": "In our tests on ten faces, ionisation energies were on average 0.4 eV off in HSE06 and 0.8 in r²SCAN, and up to 1.1 and 1.7 too low (MgO), and seven faces' affinities 0.3 and 0.4 eV off on average, and up to 0.9 and 1.2; the surface energy is untested."}, "notes": ["The cut leaves half of one plane on each side, and a face that ends in a whole plane can have very different values.", "The cut breaks 9.8 Ba–O (2.67 to 2.71 Å) and 7.9 Sr–O (2.67 to 2.68 Å) bonds per nm², for the two new faces together.", "The slab is bare and stoichiometric. A learned potential (PET-OMat) chose its cut and starting positions, from which r²SCAN relaxed it, with its middle held. A reconstruction may have been missed.", "The remaining notes are on the crystal's structure and ground state.", "The gap in r²SCAN is typically 20 to 30% too narrow, by our tests."], "values": {"surface_energy_J_per_m2": 0.64, "ionisation_energy_eV": 3.0, "electron_affinity_eV": 0.13, "ionisation_energy_hse06_eV": 3.6, "electron_affinity_hse06_eV": -0.25, "tensile_surface_stress_averaged_over_directions_N_per_m": 1.3, "outer_atoms_move_out_from_slab_middle_A": {"Ba": 0.03}}, "structure": {"cell": {"a": 3.763, "b": 5.336, "c": 26.466}, "sites": [["Ba", "2a", 0, 0, 0], ["Ba", "4i", 0, 0, 0.1451], ["Sr", "4i", 0, 0, 0.2852], ["Sr", "4i", 0, 0, 0.4282], ["O", "2d", 0.5, 0, 0.5], ["O", "4j", 0.5, 0, 0.0735], ["O", "4j", 0.5, 0, 0.2221], ["O", "4j", 0.5, 0, 0.3597]], "relaxed_in": "r²SCAN", "starting_structure": "a calculated one from the Materials Project", "slab": {"atoms": 84, "thickness_A": 15.7, "surface_cell": {"a": 7.53, "b": 13.63, "gamma": 82.1}}}, "ground_state": {"method": "r²SCAN", "program": "dft", "energy_above_hull_meV_per_atom": 36, "magnetic_order": "none"}, "notes_on_the_results": {"notes": ["The slab's lowest empty level lies 0.5 eV below the crystal's conduction band. It isn't counted as a state of the face, since it is bound by under 0.7 eV, if at all, and so probably spreads into the vacuum.", "Another cut of this face gives 0.66 J/m²."]}, "run_times": {"this_property": ["The learned potential PET-OMat, first guess at the structure, which DFT may not use (14 atoms): 6 s on 4 vCPUs (Intel Xeon).", "The learned potential PET-OMat, screening and relaxations of candidate slabs, 3 runs (at most 128 atoms): from 42 s (1 face) to 4.5 min (15 faces) on 16 vCPUs (Intel Xeon), summing to 6.5 min.", "r²SCAN relaxation in a fixed cell (56 atoms, 3 k-points, cell with vacuum, 4 steps): 24 s on 16 vCPUs (AMD EPYC).", "r²SCAN single point (56 atoms, 8 k-points, cell with vacuum): 48 s on 16 vCPUs (Intel Xeon).", "r²SCAN single point, 3 runs: from 15 s (28 atoms, 30 k-points) to 30 s (14 atoms, 72 k-points) on 4 vCPUs, summing to 66 s.", "r²SCAN relaxation in a fixed cell, 7 runs (cell with vacuum): from 12 s (28 atoms, 9 k-points, 4 steps) to 88 s (84 atoms, 6 k-points, 7 steps) on 16 vCPUs, summing to 5.5 min.", "r²SCAN single point, 8 runs (cell with vacuum): from 13 s (56 atoms, 2 k-points) to 56 s (84 atoms, 8 k-points) on 16 vCPUs (AMD EPYC), summing to 3.9 min.", "r²SCAN single point, 2 runs (28 atoms, cell with vacuum): 22 s (6 k-points) and 38 s (12 k-points) on 4 vCPUs (AMD EPYC).", "r²SCAN single point (56 atoms, 6 k-points, cell with vacuum): 3 s on one H100 GPU.", "r²SCAN single point with band energies, 4 runs (cell with vacuum): from 43 s (56 atoms, 12 k-points, bands at 22 k-points) to 1.9 min (84 atoms, 6 k-points, bands at 17 k-points) on 16 vCPUs (AMD EPYC), summing to 6.0 min.", "r²SCAN single point with band energies, 2 runs (14 atoms, bands at 1 k-point): 8 s (48 k-points) and 11 s (49 k-points) on 4 vCPUs (AMD EPYC).", "HSE06 single point with band energies (14 atoms, 49 k-points, bands at 3 k-points): 17 s on 16 vCPUs (AMD EPYC).", "HSE06 single point, 4 runs (cell with vacuum): from 19 s (28 atoms, 6 k-points) to 91 s (56 atoms, 3 k-points) on 16 vCPUs (AMD EPYC), summing to 3.6 min.", "Together these used 7.4 vCPU-hours and 3 s of an H100.", "These runs were for 4 cuts of its faces together."]}}